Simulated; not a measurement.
{"material": "amorphous SiO₂/largely crystalline HfO₂ with an oxide layer of 75% Ho and 25% Ge", "family": "dipole layers between amorphous silica and largely crystalline hafnia", "design": {"dopant": "Ho", "codopant": "Ge", "share": 25}, "added_cations_1e14_per_cm2": {"Ge": 1.81, "Ho": 5.44}, "method": "Learned potentials made this structure. NEP89 quenched the two films, and PET-MAD relaxed them, and then, with every mass set to 25 u, melted the middle of the stack at 5000 K, held it at 3200 K for 4.5 ps, cooled it to 1400 K in 9 ps and then to 100 K, and relaxed it. r²SCAN in our DFT code at 500 eV (PAW, Γ point, dipole correction) then relaxed it for up to 12 steps, towards 0.12 eV/Å. Atoms tagged 0 stayed where the potentials put them, and those tagged 2 moved as one body. The undoped stacks' and crystalline oxides' values were calculated beforehand in our DFT code, with the same PAW files. A threshold shift is the vacuum step of a blank, which is the same stack with a layer of HfO₂, less this stack's. The learned potential is poor for open 4f shells, so it melted Y in place of Ho, and only the DFT relaxation tells the two apart. There Ho is trivalent, with its 4f electrons held in the core, so their levels are left out of the gap.", "check_against_measurements": "This method missed its check: for six elements, differences between mean shifts were 0.32 V off, where 0.25 was allowed and predicting no change gives 0.44. That supports a large change's direction, and not its size. The other quantities are unchecked. No measured shift was compared for Ge. No measured shift was compared for Ho.", "limits": "There is no silicon channel, gate metal or fixed charge, and the layer was put at the interface by hand. The potentials have no explicit long-range electrostatics. PET-MAD's energies favour large dipoles more than r²SCAN's do, so it probably exaggerates differences between layers. The slab's free faces can set its gap. The melt's height is fixed by an assumed volume for each oxide, which the added thickness mostly repeats.", "note": "This is one small glass. Its step scatters from glass to glass by 0.6 to 1.2 V, depending on the layer, so only the mean of many is a prediction. A state's shares are as our DFT code divides it among the atoms, and another division would give other shares.", "caution": "Some of these results are doubtful; see the notes after them.", "zero_of_the_shifts": "The blank only adds HfO₂ to HfO₂, which should shift nothing, yet its vacuum step lies 0.26 ± 0.05 V from that of the stack with no layer, for an unknown cause. So the zero of these shifts is unsure by about that much, and those from the blank were mostly more negative than the measured ones.", "threshold_shift_of_all_cells_V": {"mean": -0.332, "standard_error": 0.077, "cells": 127, "mean_from_the_stack_with_no_layer": -0.067}, "r2SCAN": {"vacuum_step_hafnia_less_silica_eV": -0.979, "slab_gap_eV": 4.446, "highest_filled_state_shares": {"O": 0.96, "Si": 0.01, "Hf": 0.02, "Ho": 0.01, "Ge": 0.01}, "lowest_empty_state_shares": {"O": 0.4, "Si": 0.0, "Hf": 0.6, "Ho": 0.0, "Ge": 0.0}, "threshold_shift_V": -1.024, "largest_force_left_eV_per_angstrom": 0.11, "dopants": {"Ge": {"effective_coordination_number": 4.88, "oxygen_bond_angstrom": 1.836, "share_of_its_oxygens_on_Si": 0.1, "share_of_its_oxygens_on_Hf": 0.8}, "Ho": {"effective_coordination_number": 5.29, "oxygen_bond_angstrom": 2.244, "share_of_its_oxygens_on_Si": 0.6, "share_of_its_oxygens_on_Hf": 0.6}}, "Si_O_Si_bridges": 40, "oxygens_on_one_Si": 16, "O_O_bonds": 0}, "structure_from_the_learned_potentials": {"cell_angstrom": [10.5, 10.5, 30.0], "elements": "O O Si O Si Si Si O O O O Si O O O O O O O Si O Si O Si O Si Si O O Si O Si O O O O O Si O O Si O Si Si O O Si O O O O Si Si O O O Si O Si O O O O O O O O Si O Si Si O Hf O O Hf O Hf O O Hf O Hf O O O O O Hf Hf O O Hf O O O O Hf O O Hf O O O O O O O Hf Hf O O O O Hf O Hf O Hf Hf O O Hf Hf Hf O O Hf O O Hf O Hf O O O O Hf O Hf O O O O Ho O O O O Ho O Ge O O Ge O O O Ho Ho O Ho O O Ho", "tags": "011100011011011010010101011011011011110001000101111110110001100010011101221111111222212112211211212112111122122121222221122211212222211122112121111111111111111111111", "positions_angstrom": [[1.367, 3.552, 9.297], [9.704, 4.148, 10.54], [5.332, 4.648, 10.413], [6.353, 3.749, 11.282], [2.68, 0.043, 7.502], [1.785, 3.06, 7.801], [7.221, 2.867, 6.186], [4.67, 0.541, 17.326], [9.932, 6.791, 10.674], [1.906, 1.447, 7.734], [7.357, 0.62, 11.716], [5.936, 1.54, 17.285], [5.672, 4.278, 8.889], [3.838, 4.242, 10.891], [5.901, 7.84, 12.806], [3.459, 10.0, 8.848], [0.528, 4.675, 14.961], [0.466, 3.497, 6.876], [2.461, 7.602, 8.828], [2.023, 4.102, 14.753], [6.526, 1.433, 5.785], [2.638, 6.927, 15.834], [8.234, 2.994, 7.538], [8.188, 10.415, 10.486], [9.153, 5.465, 6.808], [4.814, 7.248, 11.816], [7.833, 10.286, 15.679], [6.089, 9.77, 7.019], [9.451, 0.851, 10.237], [8.044, 1.261, 13.065], [8.081, 5.749, 9.126], [10.26, 8.338, 10.876], [1.113, 2.538, 11.658], [5.876, 3.805, 6.399], [10.191, 6.56, 19.043], [8.859, 9.058, 11.223], [5.533, 6.218, 10.745], [0.78, 3.795, 10.754], [10.291, 7.312, 8.121], [7.688, 7.738, 7.596], [4.943, 3.433, 7.709], [1.059, 10.0, 14.202], [8.811, 6.591, 7.929], [9.366, 3.856, 6.656], [3.839, 0.305, 6.354], [3.938, 8.366, 10.977], [5.399, 0.698, 6.751], [1.467, 5.136, 11.41], [2.803, 4.033, 13.345], [3.656, 6.331, 12.524], [7.326, 0.836, 16.82], [8.904, 5.532, 10.56], [7.153, 4.212, 12.592], [5.242, 8.067, 8.809], [8.121, 5.486, 12.022], [2.056, 2.549, 15.274], [3.756, 8.474, 9.38], [8.5, 3.417, 5.266], [6.584, 8.789, 8.186], [7.797, 2.865, 13.183], [1.477, 7.017, 16.958], [1.533, 9.385, 7.205], [3.312, 3.668, 7.499], [7.314, 9.8, 9.235], [9.623, 1.04, 13.308], [0.505, 9.265, 9.598], [5.182, 1.82, 7.941], [0.722, 8.432, 13.892], [6.373, 4.999, 13.742], [2.941, 4.97, 12.039], [1.046, 8.33, 8.384], [0.726, 8.553, 12.177], [8.398, 9.634, 23.199], [4.9, 0.57, 24.727], [10.175, 9.123, 18.817], [5.974, 7.615, 17.188], [1.197, 9.421, 21.033], [1.292, 5.292, 19.308], [8.378, 9.345, 20.914], [4.958, 9.209, 21.076], [10.039, 2.603, 20.623], [10.145, 5.502, 22.918], [1.393, 4.383, 23.203], [3.148, 0.246, 22.915], [3.146, 5.493, 22.909], [3.764, 3.612, 18.92], [10.148, 0.251, 22.907], [5.209, 6.717, 20.355], [0.414, 0.933, 15.566], [6.648, 6.969, 24.3], [1.396, 0.568, 24.728], [8.4, 6.759, 20.867], [4.698, 10.493, 19.46], [1.393, 3.01, 24.678], [1.384, 4.053, 17.56], [1.489, 0.564, 17.146], [4.893, 3.012, 24.682], [8.416, 5.362, 19.357], [3.145, 2.968, 22.721], [6.264, 9.235, 18.813], [6.584, 2.81, 20.642], [8.395, 5.822, 24.734], [5.168, 5.788, 17.724], [9.2, 5.33, 17.025], [3.171, 6.034, 19.365], [1.522, 4.118, 20.944], [10.146, 8.225, 22.721], [6.647, 8.223, 22.717], [6.781, 8.003, 20.516], [10.147, 6.972, 24.306], [4.897, 5.82, 24.723], [10.158, 1.262, 19.051], [10.148, 2.975, 22.72], [1.388, 6.878, 20.807], [3.148, 6.967, 24.296], [3.147, 8.219, 22.712], [10.148, 1.718, 24.301], [6.649, 0.25, 22.91], [6.648, 1.716, 24.305], [3.15, 2.643, 20.675], [8.231, 1.607, 20.689], [8.398, 0.568, 24.727], [1.397, 9.633, 23.199], [3.147, 1.716, 24.306], [10.167, 7.989, 20.592], [4.883, 1.496, 20.907], [8.396, 8.264, 24.673], [3.256, 7.714, 20.598], [4.896, 8.261, 24.671], [8.399, 3.01, 24.675], [4.896, 4.378, 23.202], [6.648, 5.498, 22.911], [8.397, 4.385, 23.205], [9.401, 10.132, 16.086], [7.349, 0.436, 14.288], [8.33, 4.095, 21.108], [1.399, 8.262, 24.672], [4.898, 9.632, 23.199], [6.577, 4.361, 19.269], [1.271, 0.08, 19.329], [1.399, 5.821, 24.729], [3.125, 9.136, 19.21], [6.642, 2.971, 22.724], [4.114, 7.525, 16.132], [0.479, 0.601, 11.736], [3.016, 1.193, 19.182], [6.348, 1.605, 18.877], [7.177, 8.824, 15.853], [5.389, 2.846, 16.516], [7.538, 7.154, 13.958], [6.805, 6.424, 15.828], [4.806, 5.124, 19.374], [4.81, 4.146, 21.079], [1.949, 7.511, 14.45], [10.368, 4.11, 16.574], [1.334, 1.582, 20.863], [9.8, 7.828, 14.44], [3.015, 5.238, 15.546], [3.023, 2.272, 17.257], [9.895, 7.565, 17.042], [7.492, 7.101, 18.517], [5.311, 4.888, 15.709], [9.982, 4.04, 19.246], [9.83, 2.506, 16.187], [8.34, 0.156, 19.051]]}, "structure_after_r2SCAN": {"cell_angstrom": [10.5, 10.5, 30.0], "elements": "O O Si O Si Si Si O O O O Si O O O O O O O Si O Si O Si O Si Si O O Si O Si O O O O O Si O O Si O Si Si O O Si O O O O Si Si O O O Si O Si O O O O O O O O Si O Si Si O Hf O O Hf O Hf O O Hf O Hf O O O O O Hf Hf O O Hf O O O O Hf O O Hf O O O O O O O Hf Hf O O O O Hf O Hf O Hf Hf O O Hf Hf Hf O O Hf O O Hf O Hf O O O O Hf O Hf O O O O Ho O O O O Ho O Ge O O Ge O O O Ho Ho O Ho O O Ho", "tags": "011100011011011010010101011011011011110001000101111110110001100010011101221111111222212112211211212112111122122121222221122211212222211122112121111111111111111111111", "positions_angstrom": [[1.367, 3.552, 9.297], [9.732, 4.228, 10.524], [5.315, 4.687, 10.394], [6.324, 3.78, 11.244], [2.68, 0.043, 7.502], [1.785, 3.06, 7.801], [7.221, 2.867, 6.186], [3.89, 0.784, 17.104], [9.882, 6.859, 10.714], [1.906, 1.447, 7.734], [7.175, 0.699, 11.556], [5.221, 1.701, 17.037], [5.672, 4.278, 8.889], [3.832, 4.289, 10.912], [5.98, 7.892, 12.736], [3.459, 10.0, 8.848], [0.15, 4.944, 14.342], [0.466, 3.497, 6.876], [2.461, 7.602, 8.828], [1.632, 4.372, 14.544], [6.526, 1.433, 5.785], [2.023, 7.192, 15.846], [8.234, 2.994, 7.538], [8.136, 10.467, 10.459], [9.153, 5.465, 6.808], [4.86, 7.309, 11.796], [7.348, 10.39, 15.567], [6.089, 9.77, 7.019], [9.413, 0.901, 10.262], [7.729, 1.271, 12.972], [8.081, 5.749, 9.126], [10.182, 8.424, 10.855], [1.07, 2.641, 11.735], [5.876, 3.805, 6.399], [9.192, 6.816, 18.684], [8.772, 9.115, 11.187], [5.516, 6.254, 10.709], [0.791, 3.86, 10.756], [10.291, 7.312, 8.121], [7.688, 7.738, 7.596], [4.943, 3.433, 7.709], [0.777, 10.311, 14.102], [8.811, 6.591, 7.929], [9.366, 3.856, 6.656], [3.839, 0.305, 6.354], [3.94, 8.398, 10.972], [5.399, 0.698, 6.751], [1.499, 5.207, 11.39], [2.835, 4.226, 13.432], [3.709, 6.405, 12.552], [6.579, 0.909, 16.591], [8.881, 5.578, 10.587], [7.055, 4.243, 12.589], [5.242, 8.067, 8.809], [8.084, 5.465, 12.037], [1.507, 2.833, 15.071], [3.756, 8.474, 9.38], [8.5, 3.417, 5.266], [6.584, 8.789, 8.186], [7.547, 2.855, 13.202], [0.762, 7.276, 16.847], [1.533, 9.385, 7.205], [3.312, 3.668, 7.499], [7.314, 9.8, 9.235], [9.313, 1.096, 13.237], [0.505, 9.265, 9.598], [5.182, 1.82, 7.941], [0.421, 8.739, 13.831], [6.251, 5.028, 13.717], [2.965, 5.067, 12.039], [1.046, 8.33, 8.384], [0.61, 8.754, 12.149], [7.486, 9.839, 22.962], [3.988, 0.775, 24.49], [9.329, 9.414, 18.603], [5.212, 7.789, 17.026], [0.296, 9.652, 20.806], [0.354, 5.573, 18.935], [7.483, 9.572, 20.682], [4.062, 9.426, 20.843], [9.193, 2.886, 20.353], [9.234, 5.707, 22.681], [0.482, 4.588, 22.966], [2.236, 0.451, 22.678], [2.234, 5.699, 22.672], [2.912, 3.848, 18.661], [9.236, 0.456, 22.67], [4.287, 6.945, 20.132], [-0.181, 1.306, 15.299], [5.736, 7.175, 24.063], [0.484, 0.773, 24.491], [7.552, 7.004, 20.767], [3.83, 10.702, 19.23], [0.481, 3.216, 24.44], [0.495, 4.481, 17.147], [0.748, 0.944, 16.975], [3.981, 3.217, 24.444], [7.504, 5.616, 19.322], [2.234, 3.173, 22.484], [5.433, 9.48, 18.616], [5.704, 3.001, 20.412], [7.483, 6.027, 24.497], [4.397, 5.921, 17.43], [8.612, 5.937, 15.944], [2.286, 6.256, 19.093], [0.599, 4.347, 20.603], [9.234, 8.43, 22.484], [5.735, 8.428, 22.48], [5.872, 8.23, 20.315], [9.236, 7.177, 24.069], [3.985, 6.026, 24.486], [9.284, 1.545, 18.812], [9.236, 3.18, 22.483], [0.459, 7.111, 20.458], [2.236, 7.172, 24.059], [2.235, 8.425, 22.475], [9.237, 1.924, 24.064], [5.737, 0.456, 22.673], [5.736, 1.922, 24.068], [2.272, 2.912, 20.431], [7.384, 1.848, 20.496], [7.486, 0.774, 24.49], [0.485, 9.839, 22.962], [2.236, 1.922, 24.068], [9.274, 8.242, 20.342], [4.037, 1.725, 20.643], [7.485, 8.469, 24.436], [2.349, 7.93, 20.344], [3.984, 8.467, 24.434], [7.487, 3.215, 24.438], [3.985, 4.584, 22.965], [5.736, 5.703, 22.674], [7.486, 4.591, 22.968], [8.912, 10.489, 15.942], [6.943, 0.389, 14.094], [7.466, 4.307, 20.908], [0.487, 8.467, 24.435], [3.986, 9.838, 22.962], [5.702, 4.585, 19.103], [0.409, 0.374, 19.114], [0.487, 6.026, 24.492], [2.234, 9.39, 18.998], [5.73, 3.177, 22.487], [3.341, 7.99, 16.288], [0.354, 0.715, 11.812], [2.187, 1.443, 18.978], [5.599, 1.817, 18.626], [6.985, 8.862, 15.965], [4.744, 3.029, 16.27], [7.4, 7.046, 14.082], [5.853, 6.736, 15.518], [3.931, 5.361, 19.103], [3.897, 4.367, 20.846], [1.575, 7.755, 14.38], [9.723, 4.584, 15.893], [0.464, 1.819, 20.638], [9.466, 8.22, 14.335], [2.441, 5.538, 15.487], [2.359, 2.483, 17.056], [9.254, 8.037, 16.773], [6.498, 7.23, 18.498], [4.685, 5.013, 15.364], [9.051, 4.333, 18.94], [9.196, 2.942, 15.645], [7.484, 0.399, 18.897]]}, "notes_on_the_results": {"known_limit": "Where our DFT code holds a lanthanide's 4f shell in the core, it uses pslibrary's PAW files with an added f projector. That projector was set by agreement with VASP, so a repeat in VASP isn't wholly independent. "}, "run_times": ["melt and quench of 2 cells with the learned potential PET-MAD, 64 runs (165 atoms): 2,125 to 6,753 s each on 4 vCPUs (AMD EPYC, Intel Xeon).", "r²SCAN relaxation in our DFT code, 128 runs (165 atoms): 125 to 867 s each on 16 vCPUs (AMD EPYC, Intel Xeon).", "HSE06 single point in our DFT code, 4 runs (165 atoms): 452 to 1,089 s each on 16 vCPUs (AMD EPYC, Intel Xeon)."]}